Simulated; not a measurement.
{"formula": "DyFeO3", "space_group": "Pnma", "property": "the electronic and static permittivities, Born charges and optical vibrations at Γ", "method": {"name": "the dielectric response, starting from the crystal as relaxed in HSEsol", "program": "our DFT code", "run_in": "HSEsol", "as_run": ["Our DFT code calculated the response to a field and the vibrations at Γ by perturbation theory in HSEsol, for the relaxed crystal, in its magnetic order. The force constants come from a coarser k-mesh than usual, on which soft polar vibrations come out too soft."], "by_quantity": ["birefringence: HSEsol, of the electrons alone, at long wavelengths; in size", "refractive index: HSEsol, of the electrons alone, at long wavelengths"], "in_general": "Perturbation theory gives the electronic permittivity and, except in most magnets, the Born charges. Where it can't take the ground state's functional, another stands in. Harmonic vibrations give the ions' part. Against measurements, r²SCAN's electronic permittivity was typically 5% off (HSE06's 2%), at worst 31% high or 66% low, and the top frequency 3%. Across 120 crystals, r²SCAN's static permittivity was typically 4% off below 20, and 21% above. Our DFT code gives the electrons' response and force constants. A repeat uses VASP. Our own scripts take slopes where runs give only forces or Berry phases, impose symmetry and sum rules, find the modes, and apply Gonze and Lee's formulas.", "caveats": ["Our PAW files hold the 4f electrons of Dy in the core, as those of a trivalent ion, so its 4f moments and levels are left out unless a method treats that shell by name."]}, "caution": "Some of these results are doubtful; see the notes after them.", "values": {"electronic_permittivity": 5.06, "static_permittivity": 24.1, "refractive_index": 2.25, "birefringence": 0.052, "lowest_optical_vibration_at_Γ_in_cm⁻¹": 82, "highest_vibration_at_Γ_without_the_longitudinal_shift_in_cm⁻¹": 686, "highest_vibration_at_Γ_with_the_longitudinal_shift_in_cm⁻¹": 686}, "structure": {"cell": {"a": 5.544, "b": 7.531, "c": 5.222}, "sites": [["Dy", "4c", 0.0698, 0.25, 0.4804], ["Fe", "4a", 0, 0, 0], ["O", "4c", 0.4609, 0.25, 0.6115], ["O", "8d", 0.1958, 0.5573, 0.6933]], "relaxed_in": "HSEsol", "starting_structure": "a measured one from the Crystallography Open Database"}, "notes_on_the_results": {"notes": ["Our DFT code calculated the response to a field and the vibrations at Γ by perturbation theory in HSEsol, for the relaxed crystal, in its magnetic order. The force constants come from a coarser k-mesh than usual, on which soft polar vibrations come out too soft.", "Electronic permittivity ε∞, with the ions held: 5.18 along a, 4.95 along b and 5.06 along c, with a mean of 5.06. Well below the gap and above the vibrations, the mean gives a refractive index of 2.250, and the birefringence is 0.052.", "Born charges in e, as means over directions: Dy +3.84, Fe +4.02, O1 −2.63 (principal values −3.22, −2.74 and −1.93), O2 −2.61 (principal values −3.35, −2.34 and −2.14).", "Static permittivity, with the ions free and the cell held: 22.6 along a, 25.0 along b and 24.8 along c, with a mean of 24.1. Of the 19.1 that the ions add to the mean, 2.91 comes from the vibration at 256 cm⁻¹ (kinetic energy 65% Fe and 32% O), 2.81 from that at 323 cm⁻¹ (53% Fe and 46% O) and 2.59 from that at 162 cm⁻¹ (44% O, 32% Dy and 24% Fe). The polar vibrations' mean frequency, weighted by what each adds and taken over inverse squares, is 236 cm⁻¹.", "Optical vibrations at Γ, without the longitudinal shift, run from 82 to 686 cm⁻¹, and number 57. The lowest one's kinetic energy is 81% Dy and 11% O, and the highest one's 100% O. With the field that a long polar wave brings, the polar vibrations reach 673 cm⁻¹ at most, so the highest frequency is still the 686 of one that isn't polar."]}, "run_times": {"this_calculation": ["Our DFT code, HSEsol DFPT Γ-point phonons with their ground state (20 atoms, 24 k-points, spin-polarised): 36 min on 32 vCPUs (Intel Xeon).", "Our DFT code, HSEsol single point (20 atoms, 24 k-points, spin-polarised): 3.2 min on 16 vCPUs (Intel Xeon).", "Our DFT code, HSEsol DFPT permittivity and Born charges with their ground state (20 atoms, 24 k-points, spin-polarised): 8.8 min on 32 vCPUs (AMD EPYC).", "Together these used 25 vCPU-hours."]}}